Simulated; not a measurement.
{"stack": "Hf₀.₅Zr₀.₅O₂/SiO₂ on Si(001)", "model": "The clean cell has 289 atoms and is 10.9 × 10.9 Å in the plane. It repeats 16 Å of Si, 6 Å of amorphous SiO₂, 10 Å of amorphous Hf₀.₅Zr₀.₅O₂ and 6 Å of amorphous SiO₂, with no vacuum. The cell is a periodic stack of 16 Å of Si(001), at its own r²SCAN lattice in the plane, and 10 Å of amorphous Hf₀.₅Zr₀.₅O₂, of about 7.5 g/cm³, with 6 Å of amorphous SiO₂ between them on each side. The channel's two faces have 24 Si–O and 4 Si–H bonds, and 2 Si–Si between their own atoms. The film has just enough oxygen to close every shell. The learned potentials NEP89 and PET-MAD melted the film and cooled it over about 160 ps, with restraints that kept the faces' chosen bonds, the layers and a small dipole, and kept it from crystallising. It was chosen from several such quenches for a clean gap and a weak field in the channel, in r²SCAN, as HfO₂/SiO₂ on Si(001), whose elements were then changed. r²SCAN made and undid 12 defects in it, to let it settle, and relaxed its atoms and its period. A real interface has many local structures, and this is only one model.", "method": "Plane-wave PAW DFT, with waves that fade out about a cutoff of 510 eV and end at 561, the one k-point (¼, ¼, ¼) and 0.01 eV of Gaussian smearing. The meta-GGA r²SCAN and the screened hybrid HSE06 each relaxed all the atoms, at a fixed lattice. A layer's band edges are calculated apart, in the same functional on a k-mesh, and lined up by the potential at its inner atoms. They are the bulk material's, and lack a thin layer's confinement, though a monolayer's are those of the lone sheet. A crystal's have r²SCAN's shift from spin–orbit coupling, which nothing else has, and a glass's lie in the tails of its bands. The edges of Si are its own crystal's, unstrained, over the whole zone and with r²SCAN's shift from spin–orbit coupling. The edges of amorphous SiO₂ are the mean highest filled and lowest empty levels of 6 bulk cells of about 110 atoms, less any on an atom that lacks a bond. They lie in its bands' tails, lack spin–orbit coupling, and in HSE06 scatter by 0.03 and 0.02 eV. Learned potentials quenched those cells, which were picked from more for a low energy and a wide gap, and DFT relaxed them. The edges of amorphous Hf₀.₅Zr₀.₅O₂ are the mean highest filled and lowest empty levels of 6 bulk cells of about 110 atoms each of amorphous HfO₂ and amorphous ZrO₂. They lie in its bands' tails, lack spin–orbit coupling, and in HSE06 scatter by 0.11 and 0.05 eV. Learned potentials quenched those cells, which were picked from more for a low energy and a wide gap, and DFT relaxed them.", "known_errors": "Against 36 measured valence offsets at insulators, HSE06 was 0.73 eV off on average (36% of their size), mostly too low. That missed our marks, but beat predicting no change between like cases. Against 21 measured barriers for electrons, counted from either edge of the channel, HSE06 was 0.62 eV off on average (19% of their size). That missed our marks, but beat predicting no change between like cases. Laboratories differ by over 1 eV on several of these pairs, and many samples have an interlayer that these stacks lack. This stack's HSE06 barrier for holes from Si into amorphous SiO₂, as a mean over its interfaces, is 0.60 eV (13%) under the median of 4 laboratories' measurements. This stack's HSE06 barrier for electrons from the valence edge of Si into amorphous SiO₂, as a mean over its interfaces, is 0.63 eV (15%) under the median of 2 laboratories' measurements. So small an interface with a glass has a dipole of its own: over the unstrained models of SiO₂ on Si(001), HSE06's barrier for holes runs from 3.4 to 4.1 eV, a range of 18%. G₀W₀'s edges aren't shown to be better than the hybrids'. It has no vertex terms or vibrations, its gap of Si is 1.41 eV, or 26% over the 1.12 measured at room temperature, and a start from r²SCAN made seven crystals' gaps 6 to 15% narrower.", "band_offsets": [{"at": "interface 1, the upper (001) face of Si under SiO₂", "from": "Si", "into": "amorphous SiO₂", "barrier for holes, eV": {"HSE06": 3.97, "HISS": 4.45, "TASK": 3.74, "r²SCAN": 3.37}, "barrier for electrons, eV": {"HSE06": 2.38, "HISS": 2.68, "TASK": 3.75, "r²SCAN": 2.23}}, {"at": "interface 2, the first interface of SiO₂ with Hf₀.₅Zr₀.₅O₂", "from": "amorphous SiO₂", "into": "amorphous Hf₀.₅Zr₀.₅O₂", "barrier for holes, eV": {"HSE06": -0.37, "HISS": -0.45, "TASK": -0.39, "r²SCAN": -0.25}, "barrier for electrons, eV": {"HSE06": -1.79, "HISS": -1.98, "TASK": -3.12, "r²SCAN": -1.89}}, {"at": "interface 3, the second interface of SiO₂ with Hf₀.₅Zr₀.₅O₂", "from": "amorphous SiO₂", "into": "amorphous Hf₀.₅Zr₀.₅O₂", "barrier for holes, eV": {"HSE06": -0.57, "HISS": -0.68, "TASK": -0.58, "r²SCAN": -0.47}, "barrier for electrons, eV": {"HSE06": -1.59, "HISS": -1.76, "TASK": -2.92, "r²SCAN": -1.67}}, {"at": "interface 4, the lower (001) face of Si under SiO₂", "from": "Si", "into": "amorphous SiO₂", "barrier for holes, eV": {"HSE06": 3.78, "HISS": 4.29, "TASK": 3.57, "r²SCAN": 3.19}, "barrier for electrons, eV": {"HSE06": 2.57, "HISS": 2.84, "TASK": 3.93, "r²SCAN": 2.42}}], "layers": [{"material": "Si", "heights_angstrom": [0.0, 15.7], "bulk_gap_eV": {"HSE06": 1.13, "HISS": 1.41, "TASK": 1.0, "r²SCAN": 0.76}, "the edges' shifts by G₀W₀ from HSE06, in the bulk crystal, eV": {"valence": -0.55, "conduction": -0.27}, "HSE06's slope of an electron's energy along z, eV/nm, by a fit that is drawn towards zero where the sites scatter": -0.02}, {"material": "amorphous SiO₂", "heights_angstrom": [15.7, 22.0], "bulk_gap_eV": {"HSE06": 7.47, "HISS": 8.54, "TASK": 8.5, "r²SCAN": 6.36}, "HSE06's slope of an electron's energy along z, eV/nm, by a fit that is drawn towards zero where the sites scatter": 0.78}, {"material": "amorphous Hf₀.₅Zr₀.₅O₂", "heights_angstrom": [22.0, 32.3], "bulk_gap_eV": {"HSE06": 5.31, "HISS": 6.11, "TASK": 5.0, "r²SCAN": 4.22}, "HSE06's slope of an electron's energy along z, eV/nm, by a fit that is drawn towards zero where the sites scatter": -0.15}, {"material": "amorphous SiO₂", "heights_angstrom": [32.3, 38.0], "bulk_gap_eV": {"HSE06": 7.47, "HISS": 8.54, "TASK": 8.5, "r²SCAN": 6.36}, "HSE06's slope of an electron's energy along z, eV/nm, by a fit that is drawn towards zero where the sites scatter": 0.15}], "this_cell's_own_gap_at_its_k_point_eV": {"HSE06": 1.61, "HISS": 1.92, "TASK": 1.49, "r²SCAN": 1.2}, "structure_in_HSE06": {"lattice_angstrom": [[10.888, 0.0, 0.0], [0.0, 10.888, 0.0], [1.086, -0.355, 38.023]], "symbols": ["Si", "Si", "Si", "Si", "Si", "Si", "Si", "Si", "Si", "Si", "Si", "Si", "Si", "Si", "Si", "Si", "Si", "Si", "Si", "Si", "Si", "Si", "Si", "Si", "Si", "Si", "Si", "Si", "Si", "Si", "Si", "Si", "Si", "Si", "Si", "Si", "Si", "Si", "Si", "Si", "Si", "Si", "Si", "Si", "Si", "Si", "Si", "Si", "Si", "Si", "Si", "Si", "Si", "Si", "Si", "Si", "Si", "Si", "Si", "Si", "Si", "Si", "Si", "Si", "Si", "Si", "Si", "Si", "Si", "Si", "Si", "Si", "Si", "Si", "Si", "Si", "Si", "Si", "Si", "Si", "Si", "Si", "Si", "Si", "Si", "Si", "Si", "Si", "Si", "Si", "Si", "Si", "Si", "Si", "Si", "Si", "O", "O", "O", "O", "O", "H", "O", "H", "O", "O", "O", "O", "O", "O", "O", "O", "O", "H", "O", "H", "O", "O", "Si", "O", "O", "Hf", "Hf", "O", "O", "Hf", "O", "O", "O", "O", "Si", "O", "O", "O", "Si", "Zr", "O", "Si", "O", "Hf", "Hf", "O", "O", "Zr", "O", "O", "O", "Zr", "O", "Hf", "O", "O", "O", "Si", "O", "O", "O", "O", "O", "Si", "O", "O", "O", "O", "O", "Si", "O", "Zr", "O", "Hf", "O", "O", "O", "Zr", "Si", "Hf", "O", "O", "O", "O", "Si", "Hf", "O", "O", "Si", "O", "O", "O", "Si", "O", "O", "O", "O", "O", "O", "O", "O", "Si", "O", "O", "O", "Hf", "Si", "Hf", "O", "Zr", "O", "Zr", "O", "O", "Si", "O", "O", "O", "O", "Zr", "Si", "O", "O", "O", "O", "Si", "O", "Si", "O", "O", "O", "Si", "O", "Zr", "O", "O", "O", "O", "O", "O", "O", "O", "Hf", "O", "O", "O", "Si", "O", "Zr", "O", "O", "O", "O", "Zr", "Si", "O", "Hf", "Si", "Hf", "O", "Si", "O", "O", "Zr", "O", "O", "O", "O", "O", "Hf", "O", "Hf", "Si", "O", "Si", "O", "O", "Zr", "Si", "O", "O", "Zr", "O", "O", "O", "Si", "Zr", "O", "Hf", "O", "Zr", "O", "O"], "positions_angstrom": [[1.6, 1.72, 0.43], [4.04, 3.84, 0.3], [2.01, 7.05, 0.38], [4.11, 9.39, 0.44], [7.51, 1.8, 0.59], [9.18, 3.57, 0.63], [7.21, 6.97, 0.51], [9.47, 9.26, 0.27], [0.11, 2.76, 1.86], [2.83, 0.05, 1.63], [0.25, 8.14, 1.55], [3.03, 5.46, 1.72], [5.68, 2.78, 1.67], [8.49, 0.01, 1.72], [5.64, 8.19, 1.76], [8.31, 5.38, 1.81], [1.56, 4.16, 3.08], [4.28, 1.38, 2.99], [1.53, 9.53, 3.01], [4.35, 6.8, 3.14], [6.93, 4.1, 3.17], [9.79, 1.29, 3.2], [7.04, 9.57, 3.06], [9.79, 6.79, 3.01], [0.26, -0.06, 4.5], [2.93, 2.74, 4.38], [0.22, 5.49, 4.45], [2.92, 8.19, 4.39], [5.63, 0.02, 4.39], [8.35, 2.7, 4.44], [5.65, 5.46, 4.54], [8.41, 8.16, 4.38], [1.61, 1.37, 5.79], [4.25, 4.08, 5.81], [1.57, 6.84, 5.79], [4.29, 9.54, 5.77], [6.99, 1.36, 5.79], [9.74, 4.09, 5.78], [7.06, 6.84, 5.81], [9.74, 9.5, 5.8], [0.22, 2.73, 7.14], [2.96, 0.02, 7.16], [0.21, 8.16, 7.17], [2.91, 5.47, 7.14], [5.64, 2.73, 7.14], [8.36, 0.0, 7.12], [5.67, 8.19, 7.14], [8.4, 5.45, 7.17], [1.56, 4.11, 8.5], [4.32, 1.38, 8.53], [1.57, 9.53, 8.5], [4.3, 6.81, 8.5], [7.0, 4.08, 8.5], [9.72, 1.36, 8.48], [7.03, 9.55, 8.51], [9.75, 6.81, 8.54], [0.17, -0.02, 9.83], [2.96, 2.79, 9.84], [0.21, 5.44, 9.89], [2.95, 8.18, 9.86], [5.7, 0.02, 9.87], [8.35, 2.71, 9.86], [5.65, 5.45, 9.86], [8.37, 8.18, 9.88], [1.56, 1.38, 11.08], [4.32, 4.11, 11.27], [1.59, 6.82, 11.22], [4.36, 9.54, 11.2], [7.03, 1.36, 11.29], [9.69, 4.08, 11.2], [6.99, 6.82, 11.22], [9.71, 9.54, 11.27], [0.17, 2.65, 12.44], [2.97, 0.09, 12.4], [0.22, 8.17, 12.58], [2.97, 5.52, 12.61], [5.68, 2.73, 12.66], [8.33, -0.04, 12.7], [5.68, 8.18, 12.63], [8.34, 5.46, 12.58], [1.53, 4.04, 13.71], [4.28, 1.31, 13.93], [1.67, 9.61, 13.75], [4.26, 6.92, 14.05], [7.01, 4.12, 14.03], [9.78, 1.33, 13.93], [7.01, 9.48, 14.15], [9.73, 6.82, 13.93], [0.56, 0.19, 15.16], [2.63, 2.52, 15.07], [0.05, 5.18, 15.06], [3.28, 8.78, 15.22], [5.1, -0.49, 15.23], [8.72, 2.97, 15.19], [5.86, 5.77, 15.32], [8.25, 7.85, 15.47], [-1.05, 4.09, 15.66], [1.57, 1.4, 15.6], [7.07, 6.77, 15.77], [0.33, -0.63, 16.57], [3.04, 3.33, 16.41], [0.83, 5.8, 16.15], [2.5, 8.67, 16.69], [5.38, -0.06, 16.63], [8.17, 2.21, 16.53], [5.13, 5.41, 16.73], [8.92, 8.11, 16.95], [9.41, 7.76, 38.25], [3.95, 2.36, 38.19], [4.11, 7.91, 37.99], [1.88, 1.26, 37.0], [5.44, 3.8, 36.72], [2.89, 5.92, 36.99], [5.84, 9.61, 37.25], [8.16, 0.81, 37.16], [10.74, 3.63, 37.32], [7.88, 6.01, 37.07], [10.81, 9.23, 36.7], [13.47, 3.4, 17.96], [2.65, 1.92, 18.58], [-10.75, 11.19, 22.38], [19.77, 2.52, 28.46], [19.19, 7.6, 26.84], [12.79, 6.89, 28.11], [6.24, -0.7, 24.94], [14.51, -0.51, 30.59], [16.17, 15.08, 21.48], [-7.19, 8.79, 26.08], [10.04, 5.94, 18.0], [28.25, -5.84, 23.87], [10.0, 3.45, 34.83], [2.86, 3.18, 22.21], [12.86, -10.03, 31.68], [7.48, -0.91, 32.4], [3.03, 7.22, 22.43], [-7.53, 5.49, 28.56], [5.41, -11.3, 29.7], [7.52, 0.58, 20.29], [17.25, -4.19, 21.53], [16.89, -2.06, 21.33], [22.71, 2.74, 27.21], [-4.18, 6.29, 26.38], [14.15, 5.79, 21.72], [7.51, 3.64, 25.07], [-6.13, -4.91, 33.05], [29.07, 14.37, 29.48], [9.89, 11.02, 32.37], [16.5, -8.99, 29.27], [12.36, 0.8, 26.93], [20.85, 5.88, 28.82], [24.48, -7.86, 25.95], [6.21, 1.59, 35.61], [20.14, 12.77, 30.34], [10.77, 19.04, 35.46], [14.32, -3.24, 34.9], [11.44, 1.26, 19.92], [2.45, 5.24, 34.51], [30.63, 26.68, 23.97], [27.63, -8.37, 31.33], [5.31, 4.66, 18.14], [8.81, 2.51, 35.35], [9.18, 7.87, 32.28], [10.38, -1.92, 21.61], [7.07, 1.24, 21.67], [-5.97, -7.21, 28.52], [7.72, 8.43, 32.02], [13.14, -7.11, 28.39], [6.5, 4.94, 27.95], [5.93, -5.31, 19.32], [22.06, -3.01, 32.23], [11.2, -2.17, 34.02], [-3.61, 12.05, 28.23], [4.15, 8.27, 21.94], [17.72, -0.23, 26.81], [-1.09, 7.53, 18.2], [2.15, -3.55, 26.07], [9.28, 7.47, 35.35], [9.55, 15.56, 30.83], [11.0, 3.09, 25.31], [0.96, 7.01, 35.83], [15.72, 2.61, 32.6], [6.58, 0.88, 23.57], [11.28, -16.96, 23.19], [13.3, -3.67, 32.34], [7.82, 1.26, 35.65], [11.24, -15.95, 32.7], [25.0, 9.85, 32.77], [14.63, 12.4, 29.96], [21.27, 1.04, 21.09], [7.82, -6.3, 21.12], [11.95, 3.7, 31.73], [6.53, 7.62, 32.86], [6.53, -2.07, 27.63], [14.38, 2.54, 35.43], [8.41, 12.9, 24.04], [5.59, -17.73, 25.98], [10.63, 10.66, 24.8], [17.29, -4.92, 33.2], [8.26, 21.86, 34.64], [-7.54, 29.01, 24.1], [6.65, -0.77, 20.0], [13.25, 2.97, 30.28], [2.47, 6.49, 35.53], [5.78, 8.35, 29.46], [0.35, 8.27, 18.22], [10.89, -10.39, 30.66], [11.78, -12.41, 30.97], [15.33, 9.23, 24.17], [16.32, 14.21, 33.94], [7.82, 12.62, 32.72], [8.42, 0.27, 33.02], [1.27, -12.64, 26.94], [9.65, 4.91, 35.39], [1.98, 10.28, 18.7], [4.88, 12.84, 23.61], [0.7, 9.25, 23.16], [10.5, 4.52, 18.65], [20.68, 27.79, 26.66], [15.32, 8.49, 30.98], [6.48, -7.32, 17.91], [10.72, 4.76, 20.22], [10.59, -6.38, 32.05], [7.21, 5.86, 34.61], [13.65, 11.37, 33.07], [3.85, -17.15, 23.9], [13.79, 5.1, 30.45], [13.66, 9.72, 28.96], [5.12, 2.8, 35.47], [-2.9, 14.66, 26.97], [7.59, -4.22, 23.37], [12.48, 1.85, 23.76], [12.83, 0.79, 34.39], [33.58, 12.77, 29.44], [23.16, 16.39, 25.5], [25.29, 3.39, 32.15], [3.83, 4.22, 18.63], [9.22, 3.51, 18.5], [25.54, -4.82, 26.57], [3.14, 1.07, 22.8], [29.16, -2.66, 30.46], [13.82, 11.51, 20.88], [9.03, 7.77, 19.64], [1.97, 1.95, 35.54], [20.83, 1.49, 27.12], [21.32, 6.05, 24.78], [21.28, 3.94, 28.27], [-2.86, -15.59, 28.61], [21.96, -3.94, 30.2], [20.22, 6.62, 22.1], [18.81, 14.15, 31.49], [7.86, 2.74, 18.02], [7.86, -2.29, 22.04], [-0.45, 12.46, 23.98], [2.06, 11.66, 19.54], [15.93, 27.73, 25.04], [-8.3, 20.89, 23.31], [8.5, 6.07, 35.58], [9.79, 3.61, 33.17], [20.92, 13.32, 21.92], [9.72, 4.49, 21.84], [9.96, -2.96, 28.11], [-1.78, 22.05, 20.48], [28.35, -9.17, 25.57], [1.56, 18.61, 22.2], [19.61, -3.42, 24.83], [14.96, 7.97, 33.04], [4.27, 1.13, 32.98], [10.54, 10.46, 26.84], [9.21, 8.02, 21.24], [8.63, -1.12, 26.59], [3.89, 15.29, 22.25], [11.96, 14.9, 18.09], [14.6, -10.54, 25.13], [15.43, 13.11, 25.77], [1.3, 9.38, 17.54], [0.64, 13.78, 35.18], [5.88, -14.14, 24.1], [13.41, 16.08, 32.55], [4.71, 0.91, 27.4], [7.09, -5.93, 32.18], [-0.27, -0.54, 28.93], [6.37, 5.23, 20.84], [24.8, -0.4, 26.97], [11.47, -3.03, 24.72], [12.74, 3.85, 24.22], [16.32, -0.61, 22.62], [11.71, 8.53, 29.06], [26.98, -4.47, 28.92], [-3.42, 1.53, 19.0]]}, "run_times": ["r²SCAN relaxation (289 atoms): 153 s on 16 vCPUs (AMD EPYC).", "r²SCAN single point with a search for lower states in the DFT code (289 atoms): 189 s on 32 vCPUs (AMD EPYC).", "HSE06 relaxation (289 atoms): 484 s on 32 vCPUs (AMD EPYC).", "HSE06 single point with a search for lower states in the DFT code (289 atoms): 1,316 s on 32 vCPUs (AMD EPYC).", "HISS single point with a search for lower states in the DFT code (289 atoms): 1,552 s on 32 vCPUs (AMD EPYC).", "TASK single point with a search for lower states in the DFT code (289 atoms): 173 s on 32 vCPUs (AMD EPYC)."]}